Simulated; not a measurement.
{"conductor": "Ti (hcp)", "boundary": "(11-26)[1-100] symmetric tilt boundary", "disorientation_deg": 56, "series": ["The resistance of grain boundaries in Ti (hcp): symmetric tilt about [1-100]", "The resistance of the (11-26)[1-100] symmetric tilt boundary in hcp conductors"], "method": "Landauer transmission at zero bias between two semi-infinite perfect crystals, from plane-wave PAW DFT in our DFT code, in r²SCAN, PBEsol and LAK (the meta-GGA of Lebeda, Aschebrock and Kümmel), all on one structure. The junction's potential comes from a slab of 160 atoms, with about 15 Å or more of each crystal, k-points that span 38 Å or more, a Gaussian smearing of 0.1 eV and no search for lower electronic states. Each crystal's potential comes from a bulk run of its own. The plane waves fade out smoothly around 360 eV in r²SCAN, 330 eV in PBEsol and 570 eV in LAK. The conductance per area, G, is averaged over the electrons' energies at 300 K, with the atoms at rest, and is summed over 271 inequivalent k-points in r²SCAN, which the program refined. With G₁ and G₂ the perfect crystals' ballistic conductances, the specific resistance is 1/G − (1/G₁ + 1/G₂)/2, a formula that takes the arriving electrons' directions to be randomised. 1 fΩ m² is 10⁻¹⁵ Ω m². In r²SCAN, PBEsol and LAK we left out the program's second self-consistent run, at 300 K and on refined k-points.", "structure_found_by": "The clean boundary is flat, ordered and at 0 K. 10,801 trials on interatomic potentials, ranked by the learned potential PET-MAD, proposed its forms. r²SCAN relaxed the best in a periodic bicrystal, whose boundaries are about 12 Å apart, and this is the lowest that ended soundly, or the simplest that ties with it. It was then set between two perfect crystals at r²SCAN's lattice, which were held at the offset of that bicrystal's grains, and r²SCAN relaxed the 25 Å between them again, in a slab with about 7 Å or more of each.", "tests": "On 15 ordered grain boundaries in 11 conductors, 25 Å of each crystal in the slab changed the resistance by at most 0.5%. Relaxing a region about 10 Å thicker around each of those boundaries changed its resistance by at most 2%. As a second code, SIESTA with TBtrans repeated 200 of our smaller ordered boundaries in PBEsol, on the same structures and by the same formula. Of those, 95 had a guest, and 183 were drawn at random. It gave no result on 2 more. Our DFT code's whole resistance differed from SIESTA's by a median 1.3%, and by at most 20%.", "lab_check": "This method missed its lab check. As a share of what measured polycrystals show for each boundary crossed, which is itself uncertain by up to twofold, the median resistance of clean coincidence boundaries was about 90% in Al, 20% in Cu and 20% in Ni. Against less certain measurements it was about 50% in Au and 80% in Mo. Aluminium's coherent twin resisted 9 times as much as in its one measurement, in each of two programs. Earlier studies by this method missed too, as real boundaries in bulk metals resisted more than the calculated ones.", "doubts": ["Some of these results are doubtful; see the notes after them."], "results": {"r²SCAN": {"specific_resistance_fOhm_m2": 1.54, "conductance_per_fOhm_m2": 0.331, "perfect_crystal's_ballistic_conductance_per_fOhm_m2": 0.673, "percent_of_channels_reflected": 50.8, "program's_estimate_of_the_k_sum's_error_in_the_conductance_percent": 0.8}, "PBEsol": {"specific_resistance_fOhm_m2": 1.52, "conductance_per_fOhm_m2": 0.3394, "perfect_crystal's_ballistic_conductance_per_fOhm_m2": 0.699, "percent_of_channels_reflected": 51.4, "program's_estimate_of_the_k_sum's_error_in_the_conductance_percent": 0.8}, "LAK": {"specific_resistance_fOhm_m2": 1.61, "conductance_per_fOhm_m2": 0.3169, "perfect_crystal's_ballistic_conductance_per_fOhm_m2": 0.648, "percent_of_channels_reflected": 51.1, "program's_estimate_of_the_k_sum's_error_in_the_conductance_percent": 0.9}}, "range_across_methods_as_percent_of_their_mean": 6.2, "resistivity_that_one_such_boundary_across_a_line_every_10_nm_would_add_uOhm_cm": {"r²SCAN": 15.4, "PBEsol": 15.2, "LAK": 16.1}, "copper_calculated_likewise": {"boundary": "Σ5 (210)[001] symmetric tilt boundary", "specific_resistance_fOhm_m2": {"r²SCAN": 0.142, "PBEsol": 0.14, "LAK": 0.146}, "this_boundary's_over_that": {"r²SCAN": 11, "PBEsol": 11, "LAK": 11}}, "the_boundary": {"about": "In r²SCAN, for the clean boundary in the periodic bicrystal. A bond joins atoms within 3.52 Å. An atom is disturbed if its neighbours lie, as a root mean square, over a tenth of the shortest bond from their places in either grain. The grains are distorted even in their middles, so the bicrystal's two boundaries interact. ", "lattice_constants_A": [2.936, 2.936, 4.638], "energy_J_m2": 0.76, "excess_volume_A3_per_A2": 0.14, "repeat's_area_A2": 50.6, "the_boundary's_plane_is": "a mirror", "disturbed_atoms_per_nm2": 23.7, "net_bonds_missing_per_nm2": 4.0, "shortest_distances_A": {"bicrystal": {"Ti–Ti": 2.58}, "bulk": {"Ti–Ti": 2.87}}}, "its_electrons": {"method": "r²SCAN", "percent_reflected_at_0.15_eV_below_the_Fermi_level_at_it_and_0.15_eV_above": [56, 50, 62]}, "structure": {"repeat_in_the_plane_A": [[5.0848, 0.0, 0.0], [0.0, 9.9539, 0.0]], "lower_crystal": {"fills_the_heights_below_A": 0.067, "vectors_A": [[5.0848, 0.0, 0.0], [0.0, 9.9539, 0.0], [-2.5424, 1.2988, 0.684]], "atoms_A": [["Ti", 1.695, 2.92, 3.829], ["Ti", 3.39, 1.839, 5.881]]}, "atoms_between_A": [["Ti", 3.389, 1.399, 0.408], ["Ti", 4.239, 6.376, 0.408], ["Ti", 0.848, 2.7, 1.103], ["Ti", 1.695, 7.677, 1.103], ["Ti", 3.387, 3.998, 1.767], ["Ti", 4.24, 8.975, 1.767], ["Ti", 0.851, 5.298, 2.47], ["Ti", 1.691, 0.321, 2.47], ["Ti", 3.391, 6.595, 3.134], ["Ti", 4.236, 1.618, 3.134], ["Ti", 0.847, 7.898, 3.852], ["Ti", 1.696, 2.921, 3.852], ["Ti", 3.384, 9.188, 4.492], ["Ti", 4.243, 4.211, 4.492], ["Ti", 0.854, 0.538, 5.224], ["Ti", 1.688, 5.515, 5.224], ["Ti", 3.402, 1.834, 5.859], ["Ti", 4.226, 6.811, 5.859], ["Ti", 1.7, 8.131, 6.619], ["Ti", 0.842, 3.154, 6.619], ["Ti", 3.386, 4.417, 7.185], ["Ti", 4.241, 9.394, 7.185], ["Ti", 0.877, 5.765, 7.982], ["Ti", 1.666, 0.788, 7.982], ["Ti", 4.237, 2.033, 8.568], ["Ti", 3.39, 7.01, 8.568], ["Ti", 1.657, 3.408, 9.444], ["Ti", 0.886, 8.384, 9.444], ["Ti", 3.357, 9.608, 9.858], ["Ti", 4.271, 4.631, 9.858], ["Ti", 1.58, 5.969, 10.834], ["Ti", 0.963, 0.992, 10.834], ["Ti", 3.43, 2.372, 11.165], ["Ti", 4.197, 7.349, 11.165], ["Ti", 0.784, 3.554, 12.447], ["Ti", 1.758, 8.531, 12.447], ["Ti", 3.43, 4.793, 12.447], ["Ti", 4.197, 9.77, 12.447], ["Ti", 3.43, 2.372, 13.728], ["Ti", 4.197, 7.349, 13.728], ["Ti", 0.963, 0.992, 14.06], ["Ti", 1.58, 5.969, 14.06], ["Ti", 3.357, 9.608, 15.036], ["Ti", 4.271, 4.631, 15.036], ["Ti", 0.886, 8.384, 15.45], ["Ti", 1.657, 3.408, 15.45], ["Ti", 3.39, 7.01, 16.325], ["Ti", 4.237, 2.033, 16.325], ["Ti", 1.666, 0.788, 16.912], ["Ti", 0.877, 5.765, 16.912], ["Ti", 3.386, 4.417, 17.709], ["Ti", 4.241, 9.394, 17.709], ["Ti", 1.7, 8.131, 18.274], ["Ti", 0.842, 3.154, 18.274], ["Ti", 4.226, 6.811, 19.035], ["Ti", 3.402, 1.834, 19.035], ["Ti", 1.688, 5.515, 19.67], ["Ti", 0.854, 0.538, 19.67], ["Ti", 4.243, 4.211, 20.402], ["Ti", 3.384, 9.188, 20.402], ["Ti", 1.696, 2.921, 21.042], ["Ti", 0.847, 7.898, 21.042], ["Ti", 4.236, 1.618, 21.759], ["Ti", 3.391, 6.595, 21.759], ["Ti", 1.691, 0.321, 22.424], ["Ti", 0.851, 5.298, 22.424], ["Ti", 4.24, 8.975, 23.127], ["Ti", 3.387, 3.998, 23.127], ["Ti", 1.695, 7.677, 23.79], ["Ti", 0.848, 2.7, 23.79], ["Ti", 4.239, 6.376, 24.485], ["Ti", 3.389, 1.399, 24.485]], "upper_crystal": {"fills_the_heights_above_A": 24.826, "vectors_A": [[-5.0848, 0.0, 0.0], [0.0, -9.9539, 0.0], [2.5424, -1.2988, 0.684]], "atoms_A": [["Ti", 3.39, 7.034, 16.276], ["Ti", 1.695, 8.115, 18.328]]}}, "notes_on_the_results": {"doubts": ["Few or none of the search's random starts led straight to this form, so a lower one may well exist."]}, "run_times": ["r²SCAN relaxation between two leads, in our DFT code (112 atoms): 18 s on one H100.", "r²SCAN transmission in our DFT code (160 atoms): 79 s on one H100.", "PBEsol transmission in our DFT code (160 atoms): 74 s on one H100.", "LAK transmission in our DFT code (160 atoms): 120 s on one H100."]}